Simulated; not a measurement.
{"material": "amorphous Ti₀.₈Hf₀.₂O₂ on monolayer MoS₂", "family": "amorphous insulators on monolayer channels", "design": {"channel": "MoS2", "host": "Ti", "guest": "Hf", "share": 0.2, "nitrogen": 0}, "what": "one periodic stack of amorphous Ti₀.₈Hf₀.₂O₂ and monolayer MoS₂, with two interfaces", "formula": "Hf8Mo12Ti32H8O84S24", "method": "A stack is periodic, with one perfect trigonal prismatic sheet of 12 formula units between the two faces of a film of the insulator. The film was melted and quenched alone by the learned potential PET-MAD, with every mass set to 25 u, and four hydrogens on each face, which extra anions balance (two H₂O in an oxide). Restraints kept it within 21 Å, the anions apart, and each hydrogen on an anion near its face. That potential, with D3's dispersion, laid the sheet on the film and set the stack's height. Then r²SCAN+rVV10 relaxed its atoms for up to about eight steps at Γ, and r²SCAN at one other k-point lined up the sheet and the film's middle by the potentials at their atoms. The insulator's edges are medians over 6 cells of the glass alone, which PET-MAD quenched and r²SCAN relaxed. They are from PBE0 with 1/ε∞ of exact exchange, in one snapshot of PET-MAD's zero-point and 300 K vibrations. The sheet is cut from the 2H crystal, as r²SCAN+rVV10 relaxes that. Its edges are the free sheet's in HSE06, each moved as spin–orbit coupling moves r²SCAN's. The code is our DFT code, but for the crystal, the spin–orbit shifts and the glass's ε∞, which are VASP's.", "check_against_measurements": {"summary": "This method failed its check, against 20 barriers for holes by photoemission on MoS₂ and WS₂ of one or more layers. A change of insulator was 1.31 eV off (root mean square), where 0.5 was allowed and predicting no change gives 1.28. The values were 1.0 eV off, and the worst, one each of TiO₂ and ZnO, 2.5 eV. Three changes of channel on silica were 0.95 eV off, against 0.57. Six conduction edges by internal photoemission were from 0.4 eV too low to 1.4 eV too high. These figures are from before hydrogen was tethered to the anions in the melt. The channel's gap, which the barrier for electrons subtracts, is unchecked, as are the density, the permittivity and the bonds.", "properties": {}}, "caveats": ["The barriers rest on the dipoles of the film's faces, which the potential and the assumed amount of hydrogen set, and the standard errors leave that out. The potential feels no long-range field, and nothing keeps a film unpolarised. So a stack's barriers are for the film's middle, between faces whose own can differ by 2 eV. An insulator that is grown on a sheet may meet it quite differently, and its screening of the sheet's gap isn't included.", "A stack has a gap if r²SCAN gives it over 0.3 eV at its one k-point. The others are averaged in, and the mean is unsound if they are the majority.", "By our own rule, a cell is partly crystallised if its cations' strongest Bragg peak is over half a perfect crystal's. Glassy ones have 0.15 to 0.4 of it, and some lie between.", "The hybrid's gaps of these glasses can miss those of real films by about 2 eV either way. Silica's is 9.9 eV against a measured 8.9 (Afanas'ev and Stesmans, 2000).", "The quick quench leaves defects in some films, such as molecules of water, or silicon with under four anions."], "against_photoemission": "This very pair wasn't compared. In the check's TiO₂ on monolayer MoS₂, the barrier for holes is within 0.1 eV of one group's measured value. In the check's TiO₂ on multilayer MoS₂, the barrier for holes is 2.49 eV above one group's measured value. Those two groups' measurements conflict by about 2.5 eV, once the calculated change with thickness is allowed for. This design may miss by another amount.", "this_stack": {"electron_barrier_ev": 0.402, "hole_barrier_ev": 2.316, "r2scan_gap_at_one_k_point_ev": 1.58}, "mean_of_all_stacks": {"electron_barrier_ev": 0.654, "hole_barrier_ev": 2.063, "percent_with_a_gap": 100.0}, "partly_crystallised": false, "strongest_bragg_peak_of_the_cations": 0.211, "closest_pair_across_without_hydrogen": {"atoms": "S–O", "angstrom": 2.87}, "hydrogens_on_no_anion": 0, "oxygens_with_two_or_more_hydrogens": 0, "quench_ps": 13.8, "structure_from_learned_potential": {"lattice_angstrom": [[11.0, 0.0, 0.0], [-5.5, 9.526, 0.0], [0.0, 0.0, 23.367]], "sites_fractional": [["Mo", 0.1743, 0.6517, 0.0573], ["S", 0.8426, 0.3192, 0.9898], ["S", 0.8417, 0.3196, 0.123], ["Mo", 0.342, 0.9873, 0.058], ["S", 0.0091, 0.6514, 0.9901], ["S", 0.0077, 0.6519, 0.1235], ["Mo", 0.1751, 0.1527, 0.0572], ["S", 0.8434, 0.8191, 0.9894], ["S", 0.844, 0.8191, 0.122], ["Mo", 0.3415, 0.4851, 0.0571], ["S", 0.0099, 0.153, 0.9901], ["S", 0.0076, 0.1517, 0.1234], ["Mo", 0.5088, 0.8193, 0.0568], ["S", 0.1745, 0.485, 0.991], ["S", 0.175, 0.4854, 0.1238], ["Mo", 0.5091, 0.3193, 0.0569], ["S", 0.1769, 0.988, 0.9908], ["S", 0.1742, 0.986, 0.1239], ["Mo", 0.6769, 0.6521, 0.0564], ["S", 0.3416, 0.3188, 0.9906], ["S", 0.3422, 0.3195, 0.1236], ["Mo", 0.8428, 0.9858, 0.056], ["S", 0.5093, 0.6519, 0.9909], ["S", 0.5099, 0.653, 0.1231], ["Mo", 0.6756, 0.1527, 0.0565], ["S", 0.3411, 0.8216, 0.9919], ["S", 0.3424, 0.8193, 0.1238], ["Mo", 0.8422, 0.4855, 0.0565], ["S", 0.508, 0.1519, 0.9908], ["S", 0.5103, 0.1539, 0.1239], ["Mo", 0.0099, 0.8188, 0.0562], ["S", 0.6757, 0.4851, 0.9899], ["S", 0.6764, 0.4864, 0.1231], ["Mo", 0.0083, 0.3184, 0.057], ["S", 0.6749, 0.9857, 0.9899], ["S", 0.6755, 0.9855, 0.1219], ["Hf", 0.2963, 0.5216, 0.4357], ["O", 0.7015, 0.5185, 0.535], ["O", 0.238, 0.8277, 0.6899], ["Ti", 0.1361, 0.0915, 0.6754], ["O", 0.6708, 0.1622, 0.555], ["Ti", 0.0744, 0.9512, 0.4732], ["O", 0.9139, 0.2607, 0.5099], ["O", 0.0373, 0.3122, 0.8562], ["O", 0.6953, 0.8543, 0.8608], ["O", 0.2726, 0.9353, 0.5676], ["Ti", 0.9773, 0.5825, 0.7837], ["O", 0.7827, 0.4636, 0.3762], ["O", 0.5647, 0.5657, 0.6813], ["Ti", 0.9394, 0.0535, 0.3674], ["Ti", 0.7911, 0.2263, 0.3034], ["Ti", 0.6452, 0.428, 0.429], ["O", 0.0209, 0.9259, 0.6389], ["O", 0.8783, 0.5601, 0.7148], ["O", 0.3278, 0.662, 0.8887], ["O", 0.6916, 0.3123, 0.4736], ["O", 0.2139, 0.3394, 0.4952], ["O", 0.6029, 0.1981, 0.2878], ["O", 0.4788, 0.0038, 0.6415], ["O", 0.2145, 0.2088, 0.6013], ["O", 0.31, 0.7529, 0.4393], ["O", 0.265, 0.1162, 0.4834], ["O", 0.2855, 0.4423, 0.8001], ["O", 0.4723, 0.2271, 0.5624], ["Ti", 0.3474, 0.2835, 0.5314], ["O", 0.3057, 0.0748, 0.3593], ["O", 0.3043, 0.3731, 0.3849], ["O", 0.7801, 0.2191, 0.6585], ["Ti", 0.6769, 0.9743, 0.814], ["O", 0.3187, 0.2534, 0.7777], ["Hf", 0.7206, 0.3514, 0.7061], ["O", 0.0483, 0.6839, 0.3566], ["Ti", 0.8712, 0.2815, 0.8316], ["O", 0.8706, 0.4349, 0.5746], ["Ti", 0.5929, 0.7499, 0.695], ["O", 0.9782, 0.7505, 0.7871], ["O", 0.4598, 0.3685, 0.4698], ["Ti", 0.2494, 0.3956, 0.6188], ["O", 0.4245, 0.8362, 0.5445], ["O", 0.167, 0.8559, 0.4533], ["O", 0.1553, 0.5417, 0.4983], ["O", 0.8763, 0.1048, 0.7931], ["O", 0.8664, 0.0945, 0.4316], ["O", 0.323, 0.0042, 0.7862], ["Hf", 0.4294, 0.9425, 0.7267], ["Ti", 0.4546, 0.2045, 0.7889], ["O", 0.4741, 0.8651, 0.7995], ["Ti", 0.935, 0.7845, 0.7038], ["O", 0.9826, 0.8269, 0.5334], ["O", 0.8721, 0.3136, 0.7515], ["O", 0.0846, 0.6643, 0.5859], ["Ti", 0.0995, 0.6402, 0.4261], ["O", 0.4529, 0.6299, 0.4964], ["O", 0.6983, 0.126, 0.8548], ["O", 0.1036, 0.1262, 0.4144], ["O", 0.6159, 0.8873, 0.45], ["Ti", 0.6263, 0.551, 0.6088], ["O", 0.3034, 0.4064, 0.6899], ["Ti", 0.3845, 0.0828, 0.6144], ["O", 0.0793, 0.966, 0.7377], ["O", 0.8169, 0.6561, 0.2814], ["Ti", 0.0674, 0.4858, 0.5634], ["Ti", 0.0307, 0.1969, 0.4804], ["O", 0.3171, 0.1193, 0.6787], ["O", 0.512, 0.6475, 0.7673], ["O", 0.5111, 0.2312, 0.8618], ["O", 0.823, 0.6881, 0.6182], ["O", 0.696, 0.1617, 0.3799], ["O", 0.2467, 0.567, 0.607], ["O", 0.5694, 0.1586, 0.742], ["Ti", 0.5642, 0.7868, 0.5303], ["Ti", 0.4701, 0.829, 0.3931], ["O", 0.8796, 0.4555, 0.8395], ["O", 0.9247, 0.8696, 0.4223], ["O", 0.7478, 0.1011, 0.2417], ["O", 0.4507, 0.9302, 0.3372], ["O", 0.7479, 0.9977, 0.5471], ["O", 0.4355, 0.765, 0.6838], ["O", 0.4859, 0.0323, 0.4529], ["Ti", 0.9126, 0.6344, 0.5474], ["O", 0.7335, 0.857, 0.2301], ["O", 0.1237, 0.5035, 0.3959], ["O", 0.1117, 0.065, 0.8457], ["O", 0.1564, 0.6214, 0.7806], ["O", 0.4285, 0.4519, 0.5816], ["Ti", 0.3378, 0.9086, 0.4925], ["Ti", 0.8096, 0.8144, 0.2875], ["O", 0.9968, 0.9641, 0.3011], ["Ti", 0.3272, 0.2369, 0.4099], ["Hf", 0.8555, 0.8906, 0.5813], ["O", 0.9298, 0.1778, 0.3242], ["O", 0.6466, 0.3944, 0.6345], ["O", 0.7361, 0.7792, 0.5092], ["Ti", 0.4342, 0.4497, 0.7467], ["O", 0.0594, 0.192, 0.7174], ["O", 0.0061, 0.057, 0.5255], ["O", 0.629, 0.7565, 0.6079], ["Hf", 0.7082, 0.1207, 0.4685], ["Ti", 0.6823, 0.3358, 0.5537], ["O", 0.6664, 0.6061, 0.415], ["O", 0.8932, 0.4092, 0.2823], ["O", 0.9489, 0.5984, 0.4766], ["Ti", 0.892, 0.5573, 0.3189], ["Ti", 0.5141, 0.12, 0.3506], ["O", 0.6745, 0.9659, 0.7278], ["Ti", 0.8549, 0.1341, 0.7112], ["Ti", 0.1385, 0.9301, 0.8146], ["Hf", 0.1195, 0.2267, 0.8031], ["O", 0.7909, 0.8028, 0.7157], ["Ti", 0.7311, 0.7829, 0.4304], ["Hf", 0.337, 0.6454, 0.8069], ["O", 0.1574, 0.8342, 0.8747], ["O", 0.5138, 0.2906, 0.3814], ["O", 0.7538, 0.8739, 0.3519], ["Hf", 0.2899, 0.7709, 0.6183], ["Ti", 0.8376, 0.1718, 0.5886], ["O", 0.8726, 0.054, 0.6401], ["O", 0.4432, 0.6632, 0.3767], ["O", 0.0456, 0.322, 0.6031], ["O", 0.5757, 0.3903, 0.7536], ["H", 0.6612, 0.0867, 0.2251], ["H", 0.2456, 0.9787, 0.3715], ["H", 0.0794, 0.9549, 0.304], ["H", 0.7364, 0.9499, 0.234], ["H", 0.2189, 0.798, 0.8836], ["H", 0.7211, 0.7872, 0.8477], ["H", 0.41, 0.6977, 0.9125], ["H", 0.5733, 0.1952, 0.8719]]}, "structure_after_r2scan": {"lattice_angstrom": [[11.0, 0.0, 0.0], [-5.5, 9.526, 0.0], [0.0, 0.0, 23.367]], "sites_fractional": [["Mo", 0.174, 0.6319, 0.0557], ["S", 0.8414, 0.2988, 0.9879], ["S", 0.8411, 0.2998, 0.1218], ["Mo", 0.3411, 0.9668, 0.0565], ["S", 0.0084, 0.6315, 0.9879], ["S", 0.0069, 0.6321, 0.1219], ["Mo", 0.1739, 0.1324, 0.0551], ["S", 0.8419, 0.7989, 0.9873], ["S", 0.8425, 0.7981, 0.1207], ["Mo", 0.3403, 0.4653, 0.0553], ["S", 0.0076, 0.1324, 0.988], ["S", 0.0065, 0.1311, 0.1221], ["Mo", 0.5072, 0.7994, 0.0552], ["S", 0.173, 0.4646, 0.9889], ["S", 0.1739, 0.4649, 0.1225], ["Mo", 0.5079, 0.2996, 0.0552], ["S", 0.176, 0.9668, 0.9884], ["S", 0.1726, 0.9654, 0.1222], ["Mo", 0.6753, 0.6323, 0.0545], ["S", 0.3407, 0.299, 0.9882], ["S", 0.3406, 0.2989, 0.122], ["Mo", 0.841, 0.965, 0.0546], ["S", 0.5077, 0.6322, 0.9887], ["S", 0.5086, 0.6327, 0.1217], ["Mo", 0.6746, 0.1326, 0.0551], ["S", 0.3397, 0.8019, 0.9898], ["S", 0.341, 0.7988, 0.1228], ["Mo", 0.8409, 0.4657, 0.0547], ["S", 0.5071, 0.1317, 0.9892], ["S", 0.5091, 0.1339, 0.1227], ["Mo", 0.0083, 0.7987, 0.0543], ["S", 0.6741, 0.465, 0.9878], ["S", 0.675, 0.4664, 0.1218], ["Mo", 0.0074, 0.2984, 0.0554], ["S", 0.6738, 0.9659, 0.988], ["S", 0.6741, 0.9653, 0.1209], ["Hf", 0.2956, 0.5283, 0.4352], ["O", 0.7036, 0.5277, 0.5372], ["O", 0.2411, 0.835, 0.6941], ["Ti", 0.1413, 0.1057, 0.672], ["O", 0.6673, 0.1692, 0.5573], ["Ti", 0.0757, 0.9596, 0.4741], ["O", 0.9099, 0.2647, 0.5101], ["O", 0.0388, 0.3139, 0.8559], ["O", 0.6998, 0.8518, 0.8592], ["O", 0.2782, 0.9472, 0.5696], ["Ti", 0.9925, 0.6113, 0.7945], ["O", 0.7842, 0.4678, 0.3776], ["O", 0.5659, 0.5703, 0.6827], ["Ti", 0.9405, 0.0594, 0.3686], ["Ti", 0.7904, 0.23, 0.3039], ["Ti", 0.6469, 0.4345, 0.4306], ["O", 0.0216, 0.9381, 0.6385], ["O", 0.8877, 0.5674, 0.7213], ["O", 0.3238, 0.6497, 0.8875], ["O", 0.6927, 0.3191, 0.4753], ["O", 0.215, 0.3463, 0.4945], ["O", 0.6048, 0.2038, 0.2874], ["O", 0.4806, 0.0032, 0.6435], ["O", 0.2131, 0.2184, 0.6004], ["O", 0.3076, 0.7558, 0.4396], ["O", 0.2665, 0.1253, 0.4843], ["O", 0.2866, 0.4426, 0.7993], ["O", 0.4754, 0.2408, 0.5631], ["Ti", 0.3477, 0.2925, 0.5314], ["O", 0.3084, 0.0885, 0.3577], ["O", 0.305, 0.3803, 0.3845], ["O", 0.7838, 0.231, 0.6593], ["Ti", 0.6802, 0.9761, 0.8157], ["O", 0.3193, 0.2549, 0.7761], ["Hf", 0.7294, 0.3663, 0.7102], ["O", 0.0487, 0.688, 0.3585], ["Ti", 0.8722, 0.2858, 0.8331], ["O", 0.8735, 0.4438, 0.5758], ["Ti", 0.592, 0.7526, 0.6966], ["O", 0.9575, 0.7666, 0.7841], ["O", 0.4613, 0.3776, 0.47], ["Ti", 0.253, 0.4073, 0.6196], ["O", 0.4212, 0.8368, 0.5457], ["O", 0.1652, 0.8599, 0.457], ["O", 0.1573, 0.5483, 0.5008], ["O", 0.8793, 0.1019, 0.7935], ["O", 0.8646, 0.0979, 0.4328], ["O", 0.3244, 0.0093, 0.7903], ["Hf", 0.4345, 0.9507, 0.7301], ["Ti", 0.4578, 0.2114, 0.7918], ["O", 0.474, 0.8662, 0.8015], ["Ti", 0.9323, 0.7928, 0.7032], ["O", 0.9822, 0.835, 0.5351], ["O", 0.8631, 0.3024, 0.7533], ["O", 0.0876, 0.6759, 0.5874], ["Ti", 0.0966, 0.6446, 0.4277], ["O", 0.4543, 0.6357, 0.4957], ["O", 0.7015, 0.128, 0.8558], ["O", 0.1041, 0.1336, 0.416], ["O", 0.6143, 0.8918, 0.4498], ["Ti", 0.6291, 0.559, 0.6099], ["O", 0.3051, 0.4104, 0.6902], ["Ti", 0.3979, 0.0937, 0.6148], ["O", 0.0883, 0.9769, 0.7356], ["O", 0.817, 0.6568, 0.2824], ["Ti", 0.0693, 0.4947, 0.5657], ["Ti", 0.0292, 0.2047, 0.481], ["O", 0.3204, 0.1269, 0.6761], ["O", 0.5134, 0.6508, 0.7682], ["O", 0.5127, 0.2434, 0.8649], ["O", 0.8267, 0.6955, 0.6207], ["O", 0.6939, 0.165, 0.3805], ["O", 0.2466, 0.5752, 0.6105], ["O", 0.5679, 0.1666, 0.7431], ["Ti", 0.5635, 0.791, 0.5311], ["Ti", 0.4676, 0.8347, 0.3934], ["O", 0.8806, 0.4601, 0.8383], ["O", 0.9248, 0.8774, 0.4246], ["O", 0.7506, 0.1038, 0.2424], ["O", 0.4461, 0.9367, 0.3386], ["O", 0.743, 0.0047, 0.5472], ["O", 0.4366, 0.7698, 0.6857], ["O", 0.4844, 0.0368, 0.4559], ["Ti", 0.9167, 0.6452, 0.5499], ["O", 0.7555, 0.8698, 0.2294], ["O", 0.1193, 0.5046, 0.3985], ["O", 0.1136, 0.0662, 0.8455], ["O", 0.1528, 0.6124, 0.7782], ["O", 0.4302, 0.4601, 0.5827], ["Ti", 0.3368, 0.9116, 0.4946], ["Ti", 0.817, 0.8189, 0.2889], ["O", 0.003, 0.9661, 0.3067], ["Ti", 0.3279, 0.2449, 0.4104], ["Hf", 0.8547, 0.9005, 0.5817], ["O", 0.9309, 0.1835, 0.3258], ["O", 0.6521, 0.4032, 0.6371], ["O", 0.7369, 0.7879, 0.5099], ["Ti", 0.4359, 0.453, 0.7478], ["O", 0.0595, 0.197, 0.7168], ["O", 0.0036, 0.0635, 0.526], ["O", 0.629, 0.7589, 0.6082], ["Hf", 0.7075, 0.1256, 0.4698], ["Ti", 0.6846, 0.3444, 0.5556], ["O", 0.6686, 0.613, 0.4162], ["O", 0.8947, 0.4129, 0.2837], ["O", 0.9481, 0.6049, 0.4786], ["Ti", 0.8933, 0.5606, 0.3199], ["Ti", 0.5148, 0.128, 0.3503], ["O", 0.6709, 0.9761, 0.7297], ["Ti", 0.8525, 0.137, 0.713], ["Ti", 0.1323, 0.9355, 0.8083], ["Hf", 0.1194, 0.2285, 0.8028], ["O", 0.7913, 0.8202, 0.7127], ["Ti", 0.7304, 0.7898, 0.431], ["Hf", 0.3365, 0.6454, 0.8061], ["O", 0.1106, 0.7716, 0.8538], ["O", 0.5157, 0.2964, 0.3831], ["O", 0.7575, 0.8792, 0.3516], ["Hf", 0.2917, 0.7805, 0.622], ["Ti", 0.8368, 0.1809, 0.5903], ["O", 0.8694, 0.0613, 0.6394], ["O", 0.4413, 0.6692, 0.3761], ["O", 0.0475, 0.3296, 0.6023], ["O", 0.579, 0.3984, 0.7564], ["H", 0.6665, 0.0895, 0.2232], ["H", 0.2345, 0.9914, 0.3588], ["H", 0.0866, 0.0124, 0.2833], ["H", 0.7514, 0.9595, 0.2331], ["H", 0.1846, 0.7714, 0.8762], ["H", 0.7297, 0.7874, 0.8465], ["H", 0.3984, 0.6635, 0.9133], ["H", 0.5652, 0.2012, 0.8803]]}, "definitions": "The barrier for holes is the channel's valence edge less the insulator's, and that for electrons is the insulator's conduction edge less the channel's. By our own rule, the glass's valence edge passes over one filled level for every 20 anions, which in oxides usually puts it 0.2 to 0.7 eV under the highest, and with nitrogen can put it further. Its conduction edge passes over up to as many empty levels that are spread over fewer than ten atoms.", "run_times": ["r²SCAN and HSE06 on the channel in our DFT code, 2 runs (3 to 12 atoms): 8 to 30 s each on 16 vCPUs (AMD EPYC, Intel Xeon).", "melt, quench and vibrations of the glass with PET-MAD, 6 runs (105 atoms): 1,801 to 2,863 s each on 4 vCPUs (AMD EPYC).", "r²SCAN relaxation of the glass in our DFT code, 6 runs (105 atoms): 238 to 705 s each on 16 vCPUs (AMD EPYC, Intel Xeon).", "levels of the glass in our DFT code, once with HSE06 and twice with dielectric-dependent PBE0, 6 runs (105 atoms): 349 to 1,155 s each on 16 vCPUs (AMD EPYC, Intel Xeon).", "melt and quench of the film with PET-MAD, 16 runs (132 atoms): 1,575 to 3,360 s each on 4 vCPUs (AMD EPYC).", "relaxation of the sheet on the film with PET-MAD and D3, 16 runs (168 atoms): 433 to 799 s each on 4 vCPUs (AMD EPYC).", "r²SCAN+rVV10 relaxation of the stack in our DFT code, 16 runs (168 atoms): 80 to 182 s each on 16 vCPUs (AMD EPYC, Intel Xeon)."]}